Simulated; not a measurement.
{"property": "how strain changes a hop's barrier", "host": "bixbyite Y2O3", "formula": "Y2O3", "defect": "an interstitial Pd", "symbol": "Pd_i", "method": "Plane-wave PAW DFT, in a supercell of 160 sites with one k-point away from Γ, Gaussian smearing of 0.01 eV and no symmetry, at 0 K and without vibrations, dispersion or spin–orbit coupling. The starts are the lowest form and the highest saddle of the lowest path for long-range travel that a search with elastic bands had found in r²SCAN, without strain and with an older build. r²SCAN relaxed the atoms to 0.005 eV/Å without strain, and to 0.01 at each strain of the series. The saddle, to twice those forces, came from a minimum-mode search that tested its curvature and order once but not its ends, and was mostly followed by relaxations across that mode and our own Newton steps along it. HSE06 and PBEsol each moved the atoms again, without strain. Each method has its own lattice and elastic constants, and its cutoff's middle is 570 eV in r²SCAN, 510 eV in HSE06 and 510 eV in PBEsol. Each relaxed cell was searched for lower electronic states. A strained one starts from the unstrained structure and magnetic order, so another form may come lower under strain. Dipoles come from the stress less the perfect supercell's, averaged over the defect's own symmetry.", "known_error": "This kind missed its check against measurements. The main methods missed five measured migration volumes, all small, by 93% of their mean size on average. Only one was in a host with a gap, germanium, where r²SCAN has the right sign but over twice the size. No saddle's anisotropy was checked. A migration volume can depend on the supercell's size, mostly in oxides and Ge. In r²SCAN a larger supercell changed 13 of 77 migration volumes by over 10% and 0.5 Å³, with a median of 19% among those. Ten of them were among the 32 in oxides, and two among the five in Ge.", "definitions": "Strain and stress are positive in tension. The conventional cell's a lies along x and its b in the plane of x and y, and tensors are listed as xx, yy, zz, yz, xz and xy. The elastic dipole is minus the formation energy's slope in the strain, with the atoms' chemical potentials fixed. The relaxation volume is that energy's slope in the pressure, where 1 Å³ is 6.24 meV/GPa. It's the crystal's change of volume at a fixed number of sites. An atom's listed neighbours are only its nearest, and may leave out bonds that are over about a tenth longer. The barrier is the saddle's energy over the lowest form's, which needn't lie beside it, and leaves out the defect's formation. The migration dipole is the saddle's less the mean over the lowest form's orientations, and a positive migration volume means that pressure raises the barrier. Under biaxial strain the crystal is a film on the named plane with a free face, and under uniaxial stress a bar along the named direction with free sides, both by linear elasticity. Slopes are for the printed orientation under each equivalent plane or direction. The series takes at each sign the one that lowers the energy most, as if the defect could turn, and does so for the form and the saddle separately, so it gives the easiest copy of this hop, which needn't be enough for long-range travel. The barrier's slopes hold only while a strain splits the lowest form's orientations by less than kT.", "notes": ["Another form lay within 0.15 eV of the lowest, and could fall below it under strain.", "This charge needn't be the stable one at a given Fermi level.", "At a biaxial strain of +2% in r²SCAN, the saddle may have changed its form, as an atom moved 0.35 Å."], "host_crystal": {"space_group": "Ia-3", "a_b_c_Å": {"r²SCAN": [10.609, 10.609, 10.609], "HSE06": [10.587, 10.587, 10.587], "PBEsol": [10.544, 10.544, 10.544]}, "volume_per_atom_Å3": {"r²SCAN": 14.93, "HSE06": 14.83, "PBEsol": 14.65}, "bulk_modulus_GPa": {"r²SCAN": 149, "HSE06": 149, "PBEsol": 149}, "elastic_constants_in_r²SCAN_GPa": {"C11": 223, "C12": 112, "C44": 75}, "band_gap_eV": {"r²SCAN": 4.67, "HSE06": 5.69, "PBEsol": 4.12}, "gap_under_pressure_meV_per_GPa": {"r²SCAN": 27.2, "HSE06": 28.9, "PBEsol": 25.6}}, "lowest_form": {"charge": 0, "net_spin_μB": 0, "structure_in_r²SCAN": {"point_group_within_0.1_Å": "2", "in_words": "One Pd lies between the sites, with 2 O at 2.00 Å, 1 Y at 2.54 Å and 4 Y at 2.85 to 2.87 Å. The host's other largest moves are O by 0.34 Å and O by 0.34 Å.", "nearest_atoms_Å": ["Pd 0.00 0.00 0.00", "O -1.28 -0.64 1.40", "O 1.28 -0.64 -1.39", "Y 0.00 -2.54 0.00", "Y -0.04 0.73 2.75", "Y 0.04 0.73 -2.75", "Y -2.75 0.72 0.36", "Y 2.75 0.72 -0.36"]}, "Bader_charges_and_volumes_in_r²SCAN": "Pd -0.14 e and 19.4 Å³; the perfect host's O -1.47 e and 16.2 Å³; the perfect host's Y +2.21 e and 12.9 Å³", "elastic_dipole_eV": {"r²SCAN": [15.6, 14.5, 16.7, 0.0, -5.0, 0.0], "HSE06": [15.8, 14.9, 17.0, 0.0, -5.0, 0.0], "PBEsol": [14.6, 13.4, 15.5, 0.0, -4.9, 0.0]}, "relaxation_volume_Å3": {"r²SCAN": 16.8, "HSE06": 17.1, "PBEsol": 15.7}}, "saddle": {"charge": 0, "net_spin_μB": 0, "structure_in_r²SCAN": {"point_group_within_0.1_Å": "1", "in_words": "One Pd lies between the sites, with 6 O at 2.37 to 2.74 Å and 4 Y at 2.50 to 2.77 Å.", "nearest_atoms_Å": ["Pd 0.00 0.00 0.00", "O -0.09 -2.35 -0.23", "O 0.05 0.37 2.37", "O -2.44 -0.18 -0.23", "Y 1.62 -1.35 1.35", "O 2.55 0.17 -0.31", "Y -1.66 1.54 1.27", "Y -1.26 -1.26 -1.93", "O 0.04 2.67 0.18", "O 0.42 0.19 -2.70", "Y 1.45 1.83 -1.48"]}, "Bader_charges_and_volumes_in_r²SCAN": "Pd +0.00 e and 17.2 Å³", "elastic_dipole_eV": {"r²SCAN": [11.4, 11.7, 13.0, 1.7, 1.0, -1.1], "HSE06": [11.7, 11.9, 13.4, 2.3, 1.6, -1.8], "PBEsol": [11.0, 12.2, 11.8, 0.1, 1.0, 0.1]}, "relaxation_volume_Å3": {"r²SCAN": 13.0, "HSE06": 13.3, "PBEsol": 12.6}}, "hop": {"largest_moves_between_its_ends": "Pd by (1.4, 1.5, 0.1) Å", "barrier_eV": {"r²SCAN": 0.41, "HSE06": 0.4, "PBEsol": 0.58}, "migration_dipole_eV": {"r²SCAN": [-4.2, -4.0, -2.6, 1.7, 1.0, -1.1], "HSE06": [-4.2, -4.0, -2.5, 2.3, 1.6, -1.8], "PBEsol": [-3.5, -2.3, -2.8, 0.1, 1.0, 0.1]}, "migration_volume_Å3": {"r²SCAN": -3.9, "HSE06": -3.9, "PBEsol": -3.1}, "slopes_of_the_barrier": {"meV_per_%_of_biaxial_strain": {"(0 0 1)": {"r²SCAN": 55, "HSE06": 57, "PBEsol": 30}, "(0 1 0)": {"r²SCAN": 28, "HSE06": 28, "PBEsol": 38}, "(1 0 0)": {"r²SCAN": 24, "HSE06": 25, "PBEsol": 15}}, "meV_per_%_of_strain_under_uniaxial_stress": {"[1 1 0]": {"r²SCAN": 36, "HSE06": 44, "PBEsol": 11}, "[1 -1 0]": {"r²SCAN": 9, "HSE06": 2, "PBEsol": 13}, "[1 0 -1]": {"r²SCAN": 23, "HSE06": 30, "PBEsol": 27}, "[1 0 1]": {"r²SCAN": 0, "HSE06": -8, "PBEsol": 4}, "[0 1 -1]": {"r²SCAN": 30, "HSE06": 37, "PBEsol": 7}, "[0 1 1]": {"r²SCAN": -11, "HSE06": -17, "PBEsol": 5}}}, "classical_rates_with_an_assumed_prefactor_of_1e13_per_s": {"at_400_°C": {"log10_of_hops_per_s": {"r²SCAN": 9.9, "HSE06": 10.0, "PBEsol": 8.7}, "factor_at_1_GPa_of_pressure": {"r²SCAN": 1.5, "HSE06": 1.5, "PBEsol": 1.4}, "range_of_the_methods_in_decades": 1.3}}}, "agreement_of_the_methods": "Each of the defect's volumes and slopes has 3 methods. Of the 11 that aren't close to zero, they differ on the sign of 1 (the uniaxial slope for the barrier on [0 1 1]), and their range is a median 38% of the largest size.", "series_in_r²SCAN": {"hydrostatic_pressure": {"volume_change_%": [-1.5, 0.0, 1.5], "pressure_GPa": [2.31, 0.0, -2.16], "lowest_form": {"change_in_formation_energy_meV": [232, 0, -236], "mean_distance_from_Pd_to_its_2_nearest_O_Å": [2.012, 1.998, 1.992]}, "saddle": {"change_in_formation_energy_meV": [184, 0, -177], "mean_distance_from_Pd_to_its_4_nearest_O_Å": [2.433, 2.447, 2.461]}, "barrier_eV": [0.367, 0.414, 0.473]}, "biaxial_strain_on_(0 0 1)_unless_another_is_named": {"strain_%": [-2.0, -1.0, 0.0, 1.0, 2.0], "stress_GPa": [-4.7, -2.29, 0.0, 2.16, 4.2], "volume_change_per_unit_strain": 0.99, "lowest_form": {"plane": ["(0 0 1)", "(0 0 1)", null, "(0 1 0)", "(0 1 0)"], "change_in_formation_energy_meV": [273, 135, 0, -172, -334], "mean_distance_from_Pd_to_its_2_nearest_O_Å": [2.017, 2.008, 1.998, 2.003, 2.009]}, "saddle": {"plane": ["(0 0 1)", "(0 0 1)", null, "(1 0 0)", "(1 0 0)"], "change_in_formation_energy_meV": [174, 92, 0, -157, -340], "mean_distance_from_Pd_to_its_4_nearest_O_Å": [2.43, 2.435, 2.447, 2.4, 2.381]}, "barrier_eV": [0.315, 0.372, 0.414, 0.429, 0.408]}, "uniaxial_stress_along_[1 1 0]_unless_another_is_named": {"strain_%": [-1.0, 0.0, 1.0], "stress_GPa": [-1.81, 0.0, 1.76], "volume_change_per_unit_strain": 0.4, "lowest_form": {"direction": ["[1 0 1]", null, "[1 0 -1]"], "change_in_formation_energy_meV": [10, 0, -127], "mean_distance_from_Pd_to_its_2_nearest_O_Å": [2.001, 1.998, 2.005]}, "saddle": {"direction": ["[1 1 0]", null, "[0 1 1]"], "change_in_formation_energy_meV": [24, 0, -75], "mean_distance_from_Pd_to_its_4_nearest_O_Å": [2.475, 2.447, 2.481]}, "barrier_eV": [0.428, 0.414, 0.467]}}, "run_times": ["r²SCAN relaxation and search for lower states of the perfect supercell, in the DFT code (160 atoms): 117 s on 16 vCPUs (AMD EPYC).", "r²SCAN relaxation and search for lower states, in the DFT code (161 atoms): 313 s on 16 vCPUs (Intel Xeon 6975P-C).", "r²SCAN relaxations and searches for lower states under strain of the perfect supercell, in the DFT code, 8 runs (160 atoms): 205 to 550 s each on 16 vCPUs (AMD EPYC).", "r²SCAN relaxations and searches for lower states under strain, in the DFT code (161 atoms): 2,409 s on 16 vCPUs (AMD EPYC 9755).", "r²SCAN saddle search and search for lower states, in the DFT code (161 atoms): 1,040 s on 16 vCPUs (Intel Xeon 6975P-C).", "r²SCAN saddle searches and searches for lower states under strain, in the DFT code (161 atoms): 4,128 s on 16 vCPUs (Intel Xeon 6975P-C).", "HSE06 relaxation and search for lower states of the perfect supercell, in the DFT code (160 atoms): 39 s on one H200.", "HSE06 relaxation and search for lower states, in the DFT code (161 atoms): 45 s on one H100.", "HSE06 saddle search and search for lower states, in the DFT code (161 atoms): 47 s on one H100.", "PBEsol relaxation and search for lower states of the perfect supercell, in the DFT code (160 atoms): 136 s on 8 vCPUs (AMD EPYC).", "PBEsol relaxation and search for lower states, in the DFT code (161 atoms): 241 s on 8 vCPUs (AMD EPYC 9755).", "PBEsol saddle search and search for lower states, in the DFT code (161 atoms): 1,331 s on 8 vCPUs (AMD EPYC 9755)."]}